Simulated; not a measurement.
{"formula": "CdSb4Se7", "space_group": "P-3m1", "property": "orbital make-up of the electronic states", "method": {"name": "r²SCAN+rVV10, with Löwdin's projections of the states", "program": "our DFT code", "known_error": "In our tests on 61 crystals, our DFT code and VASP agreed within 0.05 eV on a centre and 1 point on a share nine times in ten, but another choice of orbitals often changes a share by 10 to 60% of itself, and typically moves a centre by 0.1 eV, or by 0.3 for an early metal's d and 0.7 for a metal's p."}, "notes": ["Our DFT code projects the states on free atoms' orbitals, made orthogonal by Löwdin's method, and our own script averages over energy, so counts and shares are approximate.", "A shell's centre is the mean energy of the middle 80% of its filled states, over all its element's atoms, and its marks are the means around their 10% and 90% points. Its count includes its share of the bonds, so a formally empty shell has one too.", "In our tests against measurement (in arXiv:1505.05245 and arXiv:2007.11150), r²SCAN put the d states of Zn and Cd 1.6 to 3.2 eV too high.", "Energies are from the valence-band top, and states are counted down to −17 eV. A shell may have gaps between its marks, so its centre is a mean and needn't be a level. Weight in a distant band can pull a mark far out, and the centre too.", "The shares of the highest filled and the lowest empty state are means over any states that are degenerate with them. Those within 0.3 eV can differ, since a flatter band nearby can outweigh that state.", "The rest of the states lies in shells that aren't named, such as most elements' outer s, or in no orbital, as between the atoms. Most metals' empty p shells aren't projected on, so their neighbours' counts and shares take in part of that weight.", "These states are calculated without spin–orbit coupling, which would split Sb 5p and Se 4p, and could mix or swap the make-up of the band edges.", "The remaining notes are on the crystal's structure and ground state.", "The ground state's two gaps alone don't show whether spin–orbit coupling has inverted the bands."], "caution": "The crystal's structure or ground state is in some doubt; see the notes after the results.", "structure": {"cell": {"a": 4.044, "c": 22.407}, "sites": [["Cd", "1a", 0, 0, 0], ["Sb", "2d", "1/3", "2/3", 0.155], ["Sb", "2d", "1/3", "2/3", 0.4165], ["Se", "1b", 0, 0, 0.5], ["Se", "2c", 0, 0, 0.2225], ["Se", "2d", "1/3", "2/3", 0.6521], ["Se", "2d", "1/3", "2/3", 0.9298]], "relaxed_in": "r²SCAN+rVV10", "starting_structure": "a calculated one, made by putting other elements into a structure from the Materials Project or the Crystallography Open Database and relaxing it with the learned potential PET-OMat"}, "values": {"filled_shells": {"Cd 4d": {"electrons_per_atom": 10.0, "centre_eV": -8.79, "lower_mark_eV": -9.1, "upper_mark_eV": -8.6}, "Sb 5s": {"electrons_per_atom": 1.9, "centre_eV": -8.71, "lower_mark_eV": -12.7, "upper_mark_eV": -1.3}, "Sb 5p": {"electrons_per_atom": 2.5, "centre_eV": null, "lower_mark_eV": null, "upper_mark_eV": -2.3}, "Se 4p": {"electrons_per_atom": 4.5, "centre_eV": -3.08, "lower_mark_eV": -6.3, "upper_mark_eV": -1.0}}, "shares_within_0.3_eV_of_the_valence_band_top_percent": {"Se 4p": 73, "Sb 5s": 18, "Sb 5p": 5, "the rest": 4}, "shares_within_0.3_eV_of_the_conduction_band_bottom_percent": {"Sb 5p": 59, "Se 4p": 17, "Sb 5s": 3, "the rest": 21}, "shares_of_the_highest_filled_state_percent": {"Se 4p": 74, "Sb 5s": 20, "Sb 5p": 1, "the rest": 5}, "shares_of_the_lowest_empty_state_percent": {"Sb 5p": 68, "Se 4p": 3, "Sb 5s": 1, "the rest": 28}}, "ground_state": {"method": "r²SCAN+rVV10", "program": "our DFT code", "energy_above_hull_meV_per_atom": 20, "magnetic_order": "none"}, "notes_on_the_results": {"notes": ["Part of Sb 5p lies far down, among the s bands, which pull its lower mark down to −11.5 eV, and can pull its centre too, which comes out at −4.60 eV, so neither is given as a value.", "The remaining notes are on the crystal's structure and ground state.", "In r²SCAN+rVV10, a gap as narrow as this crystal's is often half the real one, or less."]}, "run_times": {"this_property": ["Our DFT code, r²SCAN+rVV10 single point with density of states (12 atoms, 192 k-points, 768-point k-mesh for the density of states): 27 s on 16 vCPUs (Intel Xeon)."]}}